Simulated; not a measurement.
{"reaction": "TaF4(SH) → TaF4 + SH", "what": "Loss of SH from tetrafluoro(sulfanyl)tantalum as a radical, in the gas", "ligands": {"SH": "sulfanyl"}, "about": "Each species is calculated as one uncharged molecule in vacuum, in its lowest form found, whatever its form in a real solid, liquid or vapour. Molecules are chosen to fill series, and some have never been made.", "series": ["Loss of X from TaF4X as a radical, in the gas"], "method": {"program": "The DFT code, in Gaussian basis sets, with all electrons and scalar relativity (X2C).", "structures": "Shapes, conformers and spins were searched with the learned potential OrbMol-v2. The lowest few of each spin were then relaxed in PBE0-D3(BJ), which also gave the harmonic vibrations. That used x2c-TZVPPall on C and H, and the energies' basis on other atoms.", "energies": "Single points on those structures, each with a search for lower electronic states, in x2c-TZVPPall (quadruple zeta from K on) with added diffuse functions, and with no counterpoise correction. Open shells are unrestricted, and so is a singlet where that lowers it. Each species has the spin that is lowest in ωB97M-V, which is the main method. ωB97M(2) is a double hybrid. Its second-order term can fail badly for a partly filled d shell, above all in the first row.", "CCSD(T)": "On restricted Hartree–Fock orbitals, in x2c-TZVPPall, plus MP2's change on going to x2c-QZVPPall with added diffuse functions. Hf to Hg instead have cc-pwCVTZ-PP and cc-pwCVQZ-PP, with core potentials. The valence is correlated, with any shells just under it, and the rest is frozen. It isn't extrapolated to a complete basis.", "thermal_terms": "An ideal gas at 1 bar, of rigid rotors with PBE0-D3(BJ)'s unscaled harmonic vibrations. The entropy of modes under about 100 cm⁻¹ is damped by Grimme's formula. Only one conformer counts, so entropies and free energies of floppy molecules are rough. All the methods share these terms, and the spin–orbit shift.", "charges_and_bond_orders": "Intrinsic charges and spin populations come from the DFT code's own form of intrinsic atomic orbitals, and bond orders are Wiberg–Mayer indices in similar orbitals.", "spin_orbit_coupling": "Its shift is that of self-consistent two-component PBE0, in a triple-zeta basis with spin–orbit core potentials on heavy atoms. A light degenerate radical has its first-order lowering instead, and a free F, Cl or Br atom has its hydride's shift plus that lowering (an atom's from the DFT code's built-in PBE atom)."}, "check_against_measurements": "This reaction counts as unchecked, as the check had too few cases like it. On 30 measured transition metals' bond enthalpies (nearly all to F, Cl or methyl, and none of them to Zr or Hf), ωB97M-V is off by a mean of 18 kJ/mol (4.8%), and passes the marks that were set beforehand.", "check_of_the_search": "Of 139 random reactions that were searched again, with 2.5 times the effort and other random starts, 0 of 263 species and 2 of 32 saddles came out over 4 kJ/mol lower. The largest fall in a barrier was 41 kJ/mol (13%). The reaction enthalpies moved by a mean of 0.1 kJ/mol (0.04%). That leaves out 1 whose repeat hadn't ended.", "products_less_reactants": {"enthalpy_at_298_K_kJ_per_mol": {"ωB97M-V": 324.3, "PBE0-D3(BJ)": 326.4, "r²SCAN-D4": 332.8, "ωB97M(2)": 332.1, "CCSD(T)": 328.2}, "agreement": "The 5 values agree on its sign. They span 8 kJ/mol, or 3% of ωB97M-V's.", "its_parts_kJ_per_mol": {"ωB97M-V electronic energy": 334.3, "spin–orbit shift": -3.1, "PBE0-D3(BJ) zero-point energy": -11.0, "heating to 298 K": 4.2}, "PBE0-D3(BJ)_entropy_at_298_K_J_per_mol_K": 153, "ωB97M-V_Gibbs_energy_at_1_bar_kJ_per_mol": {"298 K": 279, "500 K": 248, "700 K": 217}, "D3(BJ)_dispersion's_part_of_PBE0's_value_kJ_per_mol": 7.1}, "the_broken_bond_in_PBE0-D3(BJ)": {"ligand": "SH", "distances_Å": {"Ta–S": 2.363}, "bond_order": 1.12, "relaxed_force_constant_N_per_m": 239, "ligand's_intrinsic_charge_e": -0.2, "ligand's_Bader_charge_e": -0.41, "electronic_energy_to_part_the_unrelaxed_fragments_kJ_per_mol": 377, "their_relaxation_afterwards_kJ_per_mol": {"the rest": -41, "the ligand": 0}}, "ceilings_on_the_rate": {"method": "A rough ceiling, as no path was searched: the equilibrium constant, times the rate at which the two products would rejoin if every collision of hard spheres 5 Å across did so, and at most kT/h. A barrier to rejoining, a change of spin or the need to line up makes the real rate lower, perhaps by powers of ten. It's the forward rate alone, in the high-pressure limit, so a small molecule at a reactor's pressure can be far slower, and a surface far faster. The rates aren't checked against measurements, and an error of 10 kJ/mol changes one 8-fold at 300 °C. The methods share their entropies, whose error can be tenfold too, and isn't in the spread.", "200 °C": {"log10_of_the_rate_per_s": {"ωB97M-V": -17.9, "PBE0-D3(BJ)": -18.2, "r²SCAN-D4": -18.9, "ωB97M(2)": -18.8, "CCSD(T)": -18.4}, "spread_across_methods_in_powers_of_ten": 0.9, "in_ωB97M-V": {"set_by": "the products' parting", "ΔH_kJ_per_mol": 324, "log10_of_the_prefactor_of_exp(−ΔH/RT)_per_s": 17.8}}, "300 °C": {"log10_of_the_rate_per_s": {"ωB97M-V": -11.7, "PBE0-D3(BJ)": -11.9, "r²SCAN-D4": -12.5, "ωB97M(2)": -12.4, "CCSD(T)": -12.1}, "spread_across_methods_in_powers_of_ten": 0.8, "in_ωB97M-V": {"set_by": "the products' parting", "ΔH_kJ_per_mol": 323, "log10_of_the_prefactor_of_exp(−ΔH/RT)_per_s": 17.7}}, "400 °C": {"log10_of_the_rate_per_s": {"ωB97M-V": -7.4, "PBE0-D3(BJ)": -7.5, "r²SCAN-D4": -8.0, "ωB97M(2)": -8.0, "CCSD(T)": -7.7}, "spread_across_methods_in_powers_of_ten": 0.7, "in_ωB97M-V": {"set_by": "the products' parting", "ΔH_kJ_per_mol": 322, "log10_of_the_prefactor_of_exp(−ΔH/RT)_per_s": 17.6}}}, "species": [{"species": "TaF4(SH)", "name": "tetrafluoro(sulfanyl)tantalum", "formula": "HF4STa", "spin": "singlet", "starts_relaxed": {"by the learned potential": 24, "by DFT, until clearly higher": 3}, "in_PBE0-D3(BJ)": {"bonds_to_the_centre": [{"ligand": "F", "count": 2, "distances_Å": {"Ta–F": 1.845}, "bond_order": 0.85, "relaxed_force_constant_N_per_m": 482, "ligand's_intrinsic_charge_e": -0.44}, {"ligand": "F", "count": 2, "distances_Å": {"Ta–F": 1.874}, "bond_order": 0.81, "relaxed_force_constant_N_per_m": 439, "ligand's_intrinsic_charge_e": -0.48}, {"ligand": "SH", "count": 1, "distances_Å": {"Ta–S": 2.363}, "bond_order": 1.12, "relaxed_force_constant_N_per_m": 239, "ligand's_intrinsic_charge_e": -0.2}], "angles_degrees": {"F–Ta–F": [91, 92, 122, 173], "F–Ta–S": [84, 89, 119]}, "centre's_charge_e": {"intrinsic": 2.02, "Bader": 3.04}, "dipole_moment_D": 0.94, "highest_filled_level_eV": -8.69, "orbital_gap_eV": 5.89, "zero_point_energy_kJ_per_mol": 48.9, "entropy_at_298_K_J_per_mol_K": 383, "strongest_harmonic_infrared_bands_[cm⁻¹,km/mol]": [[392, 37], [645, 180], [663, 73], [703, 178], [723, 84]], "atoms_Å": "Ta 0.000 0.000 0.000; F -1.232 -0.922 -1.018; F 1.421 -0.669 -1.022; F 0.477 1.739 -0.387; F -1.322 0.567 1.194; S 0.930 -1.050 1.901; H 1.982 -1.567 1.243"}}, {"species": "TaF4", "name": "tantalum tetrafluoride", "formula": "F4Ta", "spin": "doublet", "⟨S²⟩_in_ωB97M-V": 0.751, "starts_relaxed": {"by the learned potential": 16, "by DFT, until clearly higher": 5}, "in_PBE0-D3(BJ)": {"bonds_to_the_centre": [{"ligand": "F", "count": 4, "distances_Å": {"Ta–F": 1.857}, "bond_order": 0.85, "relaxed_force_constant_N_per_m": 473, "ligand's_intrinsic_charge_e": -0.47}], "angles_degrees": {"F–Ta–F": [97, 140]}, "centre's_charge_e": {"intrinsic": 1.87, "Bader": 2.7}, "centre's_intrinsic_spin_population": 0.96, "dipole_moment_D": 0.0, "highest_filled_level_eV": -6.6, "orbital_gap_eV": 3.92, "zero_point_energy_kJ_per_mol": 21.7, "entropy_at_298_K_J_per_mol_K": 340, "strongest_harmonic_infrared_bands_[cm⁻¹,km/mol]": [[161, 44], [672, 56], [682, 401]], "atoms_Å": "Ta 0.000 0.000 0.000; F 0.083 1.720 -0.693; F -1.391 0.309 1.191; F 1.829 -0.321 0.011; F -0.521 -1.708 -0.510"}}, {"species": "SH", "name": "sulfanyl radical", "formula": "HS", "smiles": "[SH]", "spin": "doublet", "⟨S²⟩_in_ωB97M-V": 0.753}], "run_times": ["search over shapes, conformers and spins, with the learned potential OrbMol-v2, 3 runs (2 to 7 atoms): 11 to 38 s each on 4 vCPUs (AMD EPYC).", "PBE0-D3(BJ) relaxations and vibrations, in the DFT code, 3 runs (2 to 7 atoms): 5 to 732 s each on 4 vCPUs (AMD EPYC).", "single points in four functionals, with PBE0's charges and bond orders, in the DFT code, 3 runs (2 to 7 atoms): 8 to 98 s each on 4 vCPUs (AMD EPYC).", "PBE0 single points without and with spin–orbit coupling, in the DFT code, 3 runs (2 to 7 atoms): 4 to 18 s each on 4 vCPUs (AMD EPYC).", "CCSD(T) in a triple-zeta basis, and MP2 in a quadruple-zeta one, in the DFT code (7 atoms): 109 s on 16 vCPUs (Intel Xeon).", "CCSD(T) in a triple-zeta basis, and MP2 in a quadruple-zeta one, in the DFT code (5 atoms): 168 s on 8 vCPUs (AMD EPYC).", "CCSD(T) in a triple-zeta basis, and MP2 in a quadruple-zeta one, in the DFT code (2 atoms): 4 s on 4 vCPUs (AMD EPYC).", "PBE0-D3(BJ) single points of the two unrelaxed fragments, in the DFT code (5 atoms): 17 s on 4 vCPUs (AMD EPYC)."]}